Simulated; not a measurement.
{"formula": "PrCr2Si2C", "space_group": "P4/mmm", "property": "magnetic ground state among collinear orders", "method": {"name": "r²SCAN", "program": "our DFT code", "known_error": "On metals of V to Ni other than oxides and halides in our tests, it told rightly whether a magnet has a net moment or is an antiferromagnet in 82 of 96, made strong magnets' net moments 14% too large on average, and gave moments to 13 of 22 that have no magnetic order. Its competing phases and elements may have used one too. Put on one zero, their energies agreed within 0.13 meV per atom in nine of ten, but about one magnetic run in fifty ended in another state."}, "notes": ["The moments are spins alone, and a site's is that within a sphere whose radius is about 0.4 of its atom's shortest bond.", "Pr is calculated as trivalent, with its 4f electrons held in the core, so their moment and levels are left out. Its PAW file is pslibrary's, regenerated with an added f projector that was set by agreement with VASP.", "r²SCAN puts the magnetic metals Cr, Fe and Co too low in energy beside many of their compounds, so one that has been made can seem unstable, most of all where that element is among its competing phases.", "r²SCAN can give a metal moments that are too large, or that the real one lacks, and can choose the wrong order."], "caution": "Some of these results are doubtful; see the notes after them.", "values": {"magnetic_order_without_4f_moments": "antiferromagnetic", "kind_of_order_is_decided_in_this_method": true, "net_moment_without_4f_moments_μB_per_formula_unit": 0.0, "site_moments_without_4f_moments_μB": {"Cr": [1.5, -1.5], "Si": [0.07, -0.07], "C": [0.26, -0.26]}, "list_of_orders": [{"order": "the ground state's order (spins opposed in none of the Cr–Cr pairs at 2.83 Å, none of the other Cr–Cr pairs at 4.00 Å and all of the Cr–Cr pairs at 5.53 Å)", "energy_meV_per_magnetic_atom": -11.9}, {"order": "spins opposed in none of the Cr–Cr pairs at 2.83 Å, none of the other Cr–Cr pairs at 4.00 Å and half of the Cr–Cr pairs at 5.53 Å", "energy_meV_per_magnetic_atom": -3.4}, {"order": "parallel spins", "energy_meV_per_magnetic_atom": 0}, {"order": "spins opposed in all of the Cr–Cr pairs at 2.83 Å, none of the other Cr–Cr pairs at 4.00 Å and none of the Cr–Cr pairs at 5.53 Å", "energy_meV_per_magnetic_atom": 166}]}, "structure": {"cell": {"a": 3.997, "c": 5.521}, "sites": [["Pr", "1a", 0, 0, 0], ["Cr", "2e", 0, 0.5, 0.5], ["Si", "2h", 0.5, 0.5, 0.2259], ["C", "1b", 0, 0, 0.5]], "relaxed_in": "r²SCAN", "starting_structure": "a calculated one from the Materials Project"}, "measured": ["The measured magnetic order of its Pr atoms is ferromagnetic, with the Cr moments apparently ordered too, down to 2 K (Janatová, thesis, 2008). The calculation holds the 4f electrons of Pr in the core, and so leaves out their moments.", "A real order can be non-collinear, or repeat over a longer distance than any of the few arrangements that are calculated."], "ground_state": {"method": "r²SCAN", "program": "our DFT code", "energy_above_hull_meV_per_atom": 34}, "notes_on_the_results": {"notes": ["By their coarse meshes of k-points, the list's energies can be several meV off.", "Spins are parallel out to 4.00 Å, and opposed in all of the Cr–Cr pairs at 5.52 Å and in none at 5.65 Å. The spins form alternating (001) layers, 5.5 Å apart.", "This is the lowest state found from 15 collinear starts. The list's distances and energies, per Cr, are from rougher runs with fewer k-points, on the structure relaxed from parallel spins. With the two compared states relaxed and with the full k-points, this state lies 12.7 meV per Cr below parallel spins. The list leaves out further states, from +108 up."]}}